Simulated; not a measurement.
{"formula": "Y3Fe", "space_group": "Pnma", "property": "Bader charges", "method": {"name": "r²SCAN, with Bader's analysis of an all-electron density by linearised augmented plane waves (LAPW), on the structure that was relaxed by PAW", "program": "The DFT code, after a first analysis in the DFT code", "known_error": "LAPW is used since a first analysis by PAW showed a very flat density between the atoms. There a small change of the density can create, remove or multiply the electrons outside the atoms, and the DFT code warns that even a small error or strain can change an atom's charge by over 1 e. We give no figure for LAPW's own error, and these values are for one functional, one volume and one k-mesh, and for its default basis. A larger basis can still change or remove a faint maximum."}, "notes": ["Sites are numbered by element in the order of the structure's list, and are given only where an element's atoms differ by 0.05 e or more.", "A Bader charge is not an oxidation state: in a salt it's usually smaller, and in an alloy it also counts how the atoms share the space.", "Our own script averages the atoms' charges, and gives any maximum of the density on a bond between two like atoms of a non-metal or metalloid to those atoms.", "Electrons between the atoms, as in an electride, count as an atom's unless the density has a maximum there.", "The remaining notes are on the crystal's structure and ground state.", "r²SCAN puts the magnetic metals Cr, Fe and Co too low in energy beside many of their compounds, so one that has been made can seem unstable, most of all where that element is among its competing phases.", "r²SCAN can give a metal moments that are too large, or that the real one lacks, and can choose the wrong order."], "structure": {"cell": {"a": 7.265, "b": 9.333, "c": 6.455}, "sites": [["Y", "4c", 0.0437, 0.25, 0.1281], ["Y", "8d", 0.1781, 0.0625, 0.6704], ["Fe", "4c", 0.389, 0.25, 0.9631]], "relaxed_in": "r²SCAN", "starting_structure": "a calculated one from the Alexandria database"}, "values": {"mean_charges_e": {"Y": 0.89, "Fe": -2.66}, "charges_of_unlike_sites_e": {"Y1": 0.96, "Y2": 0.85}, "mean_basin_volumes_Å3": {"Y": 24.1, "Fe": 37.1}}, "ground_state": {"method": "r²SCAN", "program": "dft", "energy_above_hull_meV_per_atom": 132, "magnetic_order": "antiferromagnetic"}, "notes_on_the_results": {"notes": ["LAPW finds no maxima of the density that belong to no atom, but a small change of the density could create some.", "A run by PAW on the same build, with a cutoff of 700 eV, has no electrons outside the atoms, and the same charges within 0.03 e.", "The LAPW run was spin-polarised, and its cell of 16 atoms ended with an absolute magnetisation of 17.04 μB, for the first analysis's 16.95."]}, "run_times": {"this_property": ["r²SCAN single point with Bader charges (16 atoms, 200 k-points, spin-polarised): 2.3 min on 16 vCPUs (AMD EPYC).", "r²SCAN all-electron LAPW single point with Bader charges (16 atoms, 200 k-points, spin-polarised): 36 min on 16 vCPUs (Intel Xeon).", "r²SCAN single point with Bader charges (16 atoms, 200 k-points, spin-polarised, 700 eV cutoff): 4.3 min on 4 vCPUs (Intel Xeon).", "Together these used 10 vCPU-hours."]}}